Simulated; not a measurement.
{"subject": "A step of wet etching: the Ge–Ge bond of Ge(OH)₃–GeH₃, attacked in water by H₂O₂ with HF, as an oxidant, with 3 further water molecules", "context": "The cluster is a free molecule that stands for one site of germanium, with no lattice to hold it. The etchant is met in mixtures of HF and H₂O₂. Clusters and etchants are crossed systematically, so this needn't be a workable etch, and one step's rate isn't a film's etch rate.", "cluster_smiles": "[OH][Ge:1]([OH])([OH])[GeH3:2]", "etchant_smiles": "[OH:3][OH:4].F", "numbered_atoms": "1 is the centre, 2 leaves it, and 3 or an atom like it attacks, and parts from 4. Protons on N, O, S and halogens are free to move, so the names are of the starting forms.", "total_charge": 0, "method": {"search": "A learned potential (OrbMol-v2), with a correction for the solvent that we fitted to DFT, searched at random for the complexes, intermediates and saddles, with protons passing directly or by way of the other molecules. It kept only paths on which the named etchant breaks the named bond, though a water may bind the centre too, and which leave the cluster's other bonds whole. So an attack by another of the molecules, on another bond or on a capping group may be faster. Most of that search ran on a quicker network that we taught to copy the potential, which then refined the lowest. A further search sought only a 1,2-shift, in which the oxidant's O binds one end of the bond, and the other end moves on to it as the oxidant splits. All structures are closed shells, so no path by way of radicals, or of the solid's own electrons and holes, was searched.", "structures_and_vibrations": "B3LYP-D4 in PySCF, in a C-PCM continuum of water with SMD's radii (but at least 2 Å for metals), then converged the lowest candidates, followed each saddle downhill to both its ends by relaxations in short steps, and gave the vibrations, by differences of its forces. Its basis is def2-SVP on H to F, and def2-TZVP on heavier atoms without the main groups' f functions, with diffuse functions on N, chalcogens and halogens. Every structure, vibration and energy here is from DFT or beyond. ", "energies": "Final energies are single points by PySCF, in the def2-TZVPD basis with density fitting, in SMD's continuum of water at 25 °C, with SMD18's radii for Br and I and at least 2 Å for each metal. Elements past Kr have def2's scalar-relativistic core potentials, and there is no other relativity, no spin–orbit coupling and no counterpoise correction. The second continuum is C-PCM, with 1.2 times the van der Waals radii (1.32 Å for H, and at least 2.4 Å for metals) and no surface tensions. The values in a vacuum are on the same structures. There most ions with two or more negative charges don't bind their last electrons, which only the basis holds in. CCSD(T) is a composite estimate of its basis limit in a vacuum, with ωB97M-V's solvation energy added: Hartree–Fock in quadruple zeta, MP2's correlation extrapolated from triple and quadruple zeta (both by PySCF), and Psi4's DLPNO-CCSD(T) less its local MP2 in triple zeta, with its normal cut-offs, but for a tight one on pairs and looser ones on triples. The bases are jun-cc-pV(n+d)Z for H, B to F and Al to Cl, cc-pwCVnZ for the d block, and aug-cc-pwCVnZ less its highest diffuse shell for the heavier p block, with core potentials from Cu on. The d block's outer cores and the heavier p block's d shells are correlated, and other cores are frozen. On 14 small reactions of ours, the local approximation was 0.014 eV (0.6% of their mean size) from canonical CCSD(T) on average, and at most 0.04 eV (3%), and bound every complex a little too weakly.", "charges_and_bond_orders": "Charges, Wiberg's bond orders (both in intrinsic atomic orbitals) and frontier levels are ωB97M-V's in SMD. Atoms are numbered by their lines in that point's own structure, and angles are in degrees.", "free_energies": "A free energy adds to each method's energy the zero-point and thermal terms of a rigid rotor and harmonic oscillator, with Grimme's free-rotor entropy for soft modes, at 1 mol/L. Each state is the lowest arrangement that was found for it, with no symmetry number or entropy of conformers, so values are for one bond. Changes of conformer and of hydrogen bonds, the moves of protons away from an intermediate's centre or within the reactants' and products' complexes, and a metal's uptake of water are all taken to be fast.", "barriers_and_rates": "The barrier is the largest rise in free energy along the path, from the separate reactants, their complex, or any intermediate that is reached before that rise's top. B3LYP-D4, with estimated thermal terms, judges which minima off the path are so reached. But where such a minimum seemed deep enough to raise the barrier, and its way in lay within about 30 kJ/mol of that top, ωB97M-V at 25 °C settles it for all methods. Every method's barrier is along the path that is lowest by ωB97M-V, which needn't be its own lowest. Rates are Eyring's, with no tunnelling or recrossing. The continuum is that of pure water at 25 °C at every temperature, which is a rough stand-in for a hot or concentrated bath, and its own entropy is counted in the energy. Bringing molecules together costs a gas's entropy here, so a barrier from the separate reactants probably grows too fast with temperature, by roughly 15 kJ/mol in 100 K, and these rates give no reliable activation energy."}, "known_errors": "These calculations missed their check against measurements, in every method. On 31 measured rates of molecules in water, ωB97M-V's barriers are 13 kJ/mol (17%) off on average, which is over a hundredfold in rate. It orders 49 of 53 clearly different pairs of molecules' rates rightly, but its differences are about as far off as the measured ones are large. Against 19 etch rates of Si, Ge and their compounds, each taken as one site's barrier, it's 27 kJ/mol (30%) off, and orders only 16 of 21 clear pairs rightly, so it doesn't predict selectivities. Its 22 activation energies are 30 kJ/mol (51%) too low on average. No molecule tested an oxidation, fluoride's attack on Si, or any bond of Si or Ge but Si–O, and nothing tested HfO₂, ZrO₂, a low-k film or any III–V compound but AlN. For bonds of Ge, ωB97M-V rightly makes SiGe slower than Si in TMAH, but with a barrier 40 kJ/mol (46%) too high. That of Ge in H₂O₂ is 57 (83%) too high, which wrongly makes it slower than Si there, though it really etches far faster. In our oxidations by peroxides, ωB97M-V is on average 14 kJ/mol (about 12% of the barrier) above CCSD(T) at 100 highest saddles whose O–O is over 1.7 Å, by up to 49, but on average level with it at 292 shorter ones. So a barrier with a long O–O is probably too high, and its choice between two mechanisms with unlike O–O lengths is unreliable. The products' complex is the lowest oxidised form that was found, which may lie further steps beyond the last saddle. In our own tests, three new searches in place of the one, with an earlier and less thorough way of following them up, moved 102 barriers by 4 kJ/mol (6%) on average, 13 of them by over 10, and by at most 26. Converging and vibrating the structures again in a triple-zeta basis on every atom moved 21 smaller cases' barriers by 1.2 kJ/mol (1.4%) on average, and by at most 4. The forces leave out the grid's response. Adding it, on a finer grid, moved 34 structures' free energies by 0.3 kJ/mol on average (0.4% of a typical barrier), and by at most 3.", "separate_reactants": {"about": "The zero of every level is the cluster alone at 1 mol/L, and the etchant together with its waters at 1 mol/L, each in the continuum. That leaves out the coming together of HF and H₂O₂ from a dilute bath, whose free energy is +10 kJ/mol by ωB97M-V at 1 mol/L, from three waters round each.", "cluster": {"centre": "Ge2", "centre's_charge": 1.37, "centre's_neighbours": [{"atoms": "Ge2–Ge5", "group": "GeH₃, which leaves", "length_ang": 2.442, "bond_order": 0.9, "charge": 0.26}, {"atoms": "Ge2–O1", "group": "OH", "length_ang": 1.804, "bond_order": 0.75, "charge": -0.89, "hydrogen_bonds_accepted": 0, "angle_from_the_leaving_atom": 117}, {"atoms": "Ge2–O3", "group": "OH", "length_ang": 1.799, "bond_order": 0.76, "charge": -0.88, "hydrogen_bonds_accepted": 0, "angle_from_the_leaving_atom": 117}, {"atoms": "Ge2–O4", "group": "OH", "length_ang": 1.813, "bond_order": 0.73, "charge": -0.89, "hydrogen_bonds_accepted": 0, "angle_from_the_leaving_atom": 114}], "highest_filled_eV": -9.989, "lowest_empty_eV": 0.733}, "etchant_with_its_waters": {"molecules": "H₂O₂ + HF + 3 H₂O", "highest_filled_eV": -10.851}}, "mechanism": "oxidation in several steps", "lowest_path_found": [{"point": "the reactants' complex", "molecules": "Ge₂H₆O₃ + H₂O₂ + HF + 3 H₂O", "free_energy_at_25_C_kJ_per_mol": {"ωB97M-V": 16.0, "PBE0-D3(BJ)": 11.1, "r²SCAN-D4": 11.2, "LC-ωPBE-D3(BJ)": 15.3, "ωB97M-V in C-PCM": 14.5}, "energy_without_thermal_terms_by_ωB97M-V_kJ_per_mol": -41.7, "centre": "Ge2", "centre's_charge": 1.35, "centre's_neighbours": [{"atoms": "Ge2–Ge5", "group": "GeH₃, which leaves", "length_ang": 2.439, "bond_order": 0.91, "charge": 0.29}, {"atoms": "Ge2–O1", "group": "OH", "length_ang": 1.807, "bond_order": 0.75, "charge": -0.88, "hydrogen_bonds_accepted": 0, "angle_from_the_leaving_atom": 117}, {"atoms": "Ge2–O3", "group": "OH", "length_ang": 1.792, "bond_order": 0.78, "charge": -0.85, "hydrogen_bonds_accepted": 1, "angle_from_the_leaving_atom": 113}, {"atoms": "Ge2–O4", "group": "OH", "length_ang": 1.827, "bond_order": 0.69, "charge": -0.84, "hydrogen_bonds_accepted": 1, "angle_from_the_leaving_atom": 115}]}, {"point": "saddle 1", "what": "Between the two ends of its descents, Ge5–O6 forms, Ge2–Ge5 breaks, H14 moves from O10 to O4 and H18 moves from O6 to F8.", "unstable_mode_per_cm": "54i", "that_mode_mostly_changes": ["Ge2–Ge5", "O6–H18", "F8–H18"], "free_energy_at_25_C_kJ_per_mol": {"ωB97M-V": 77.4, "PBE0-D3(BJ)": 84.6, "r²SCAN-D4": 80.4, "LC-ωPBE-D3(BJ)": 97.2, "ωB97M-V in C-PCM": 75.2}, "energy_without_thermal_terms_by_ωB97M-V_kJ_per_mol": 27.8, "centre": "Ge2", "centre's_charge": 1.0, "centre's_neighbours": [{"atoms": "Ge2–Ge5", "group": "GeH₃(O), which leaves", "length_ang": 2.937, "bond_order": 0.37, "charge": 0.65}, {"atoms": "Ge2–O1", "group": "OH", "length_ang": 1.843, "bond_order": 0.76, "charge": -0.9, "hydrogen_bonds_accepted": 0, "angle_from_the_leaving_atom": 127}, {"atoms": "Ge2–O3", "group": "OH", "length_ang": 1.84, "bond_order": 0.76, "charge": -0.9, "hydrogen_bonds_accepted": 0, "angle_from_the_leaving_atom": 139}, {"atoms": "Ge2–O4", "group": "OH₂", "length_ang": 2.087, "bond_order": 0.42, "charge": -0.7, "hydrogen_bonds_accepted": 0, "angle_from_the_leaving_atom": 98}], "other_changing_bonds": [{"atoms": "O4–H14", "length_ang": 1.025, "bond_order": 0.66}, {"atoms": "Ge5–O6", "length_ang": 1.999, "bond_order": 0.44}, {"atoms": "O6–H18", "length_ang": 1.278, "bond_order": 0.35}, {"atoms": "F8–H18", "length_ang": 1.086, "bond_order": 0.47}, {"atoms": "O10–H14", "length_ang": 1.554, "bond_order": 0.18}]}, {"point": "intermediate 1", "what": "an intermediate with the bond broken and nothing in its place", "molecules": "GeH₄O₃ + GeH₄O₂ + HF + 3 H₂O", "free_energy_at_25_C_kJ_per_mol": {"ωB97M-V": 48.1, "PBE0-D3(BJ)": 60.3, "r²SCAN-D4": 52.8, "LC-ωPBE-D3(BJ)": 77.3, "ωB97M-V in C-PCM": 37.7}, "energy_without_thermal_terms_by_ωB97M-V_kJ_per_mol": -7.7, "centre": "Ge2", "centre's_charge": 0.89, "centre's_neighbours": [{"atoms": "Ge2–Ge5", "group": "GeH₃(O), which leaves", "length_ang": 5.566, "bond_order": 0, "charge": 0.83}, {"atoms": "Ge2–O1", "group": "OH₂", "length_ang": 2.076, "bond_order": 0.46, "charge": -0.7, "hydrogen_bonds_accepted": 0, "angle_from_the_leaving_atom": 29}, {"atoms": "Ge2–O3", "group": "OH", "length_ang": 1.927, "bond_order": 0.63, "charge": -0.78, "hydrogen_bonds_accepted": 1, "angle_from_the_leaving_atom": 59}, {"atoms": "Ge2–O4", "group": "OH", "length_ang": 1.879, "bond_order": 0.73, "charge": -0.86, "hydrogen_bonds_accepted": 1, "angle_from_the_leaving_atom": 91}]}, {"point": "saddle 2", "what": "Between the two ends of its descents, Ge2–O7 forms, O6–O7 breaks, H12 moves from O10 to F8, H14 moves from O4 to O10 and H18 moves from F8 to O6.", "unstable_mode_per_cm": "489i", "that_mode_mostly_changes": ["O6–O7", "Ge2–O7", "O6–H18"], "free_energy_at_25_C_kJ_per_mol": {"ωB97M-V": 125.8, "PBE0-D3(BJ)": 122.9, "r²SCAN-D4": 88.0, "LC-ωPBE-D3(BJ)": 166.8, "ωB97M-V in C-PCM": 114.1}, "energy_without_thermal_terms_by_ωB97M-V_kJ_per_mol": 73.4, "centre": "Ge2", "centre's_charge": 0.97, "centre's_neighbours": [{"atoms": "Ge2–Ge5", "group": "GeH₃(O), which leaves", "length_ang": 3.302, "bond_order": 0.1, "charge": 0.77}, {"atoms": "Ge2–O1", "group": "OH", "length_ang": 1.854, "bond_order": 0.73, "charge": -0.87, "hydrogen_bonds_accepted": 1, "angle_from_the_leaving_atom": 124}, {"atoms": "Ge2–O3", "group": "OH", "length_ang": 1.866, "bond_order": 0.69, "charge": -0.92, "hydrogen_bonds_accepted": 0, "angle_from_the_leaving_atom": 142}, {"atoms": "Ge2–O4", "group": "OH₂", "length_ang": 2.081, "bond_order": 0.43, "charge": -0.7, "hydrogen_bonds_accepted": 0, "angle_from_the_leaving_atom": 100}, {"atoms": "Ge2–O7", "group": "O(Ge)(O)", "length_ang": 2.322, "bond_order": 0.31, "charge": -0.49, "hydrogen_bonds_accepted": 0, "angle_from_the_leaving_atom": 34}], "other_changing_bonds": [{"atoms": "O6–O7", "length_ang": 1.646, "bond_order": 0.79}, {"atoms": "O6–H18", "length_ang": 1.328, "bond_order": 0.31}, {"atoms": "F8–H18", "length_ang": 1.053, "bond_order": 0.51}]}, {"point": "the products' complex", "molecules": "Ge₂H₆O₄ + HF + 4 H₂O", "free_energy_at_25_C_kJ_per_mol": {"ωB97M-V": -357.1, "PBE0-D3(BJ)": -349.0, "r²SCAN-D4": -359.8, "LC-ωPBE-D3(BJ)": -360.0, "ωB97M-V in C-PCM": -362.4}, "energy_without_thermal_terms_by_ωB97M-V_kJ_per_mol": -415.4, "centre": "Ge2", "centre's_charge": 1.77, "centre's_neighbours": [{"atoms": "Ge2–Ge5", "group": "GeH₃(O), which leaves", "length_ang": 3.258, "bond_order": 0, "charge": 0.83}, {"atoms": "Ge2–O1", "group": "OH", "length_ang": 1.776, "bond_order": 0.77, "charge": -0.87, "hydrogen_bonds_accepted": 0}, {"atoms": "Ge2–O3", "group": "OH", "length_ang": 1.777, "bond_order": 0.76, "charge": -0.85, "hydrogen_bonds_accepted": 1}, {"atoms": "Ge2–O4", "group": "OH", "length_ang": 1.766, "bond_order": 0.8, "charge": -0.89, "hydrogen_bonds_accepted": 0}, {"atoms": "Ge2–O6", "group": "O(Ge)", "length_ang": 1.771, "bond_order": 0.76, "charge": -0.92, "hydrogen_bonds_accepted": 1}], "imaginary_modes_counted_as_real_per_cm": ["14i"]}], "barrier": {"at_25_C_kJ_per_mol": {"ωB97M-V": 125.8, "PBE0-D3(BJ)": 122.9, "r²SCAN-D4": 88.0, "LC-ωPBE-D3(BJ)": 166.8, "ωB97M-V in C-PCM": 114.1}, "range_over_the_methods_kJ_per_mol": 78.8, "that_range_as_percent_of_ωB97M-V's_barrier": 63, "by_ωB97M-V_it_runs": "from the separate reactants to saddle 2", "its_parts_by_ωB97M-V_kJ_per_mol": {"energy_in_a_vacuum": 22.6, "the_continuum": 50.8, "zero_point_energy": -0.3, "thermal_enthalpy": 0.9, "minus_T_times_entropy": 51.7}, "the_same_rise_by_the_structures'_B3LYP-D4_kJ_per_mol": 88.7}, "rates": [{"celsius": 25, "barrier_by_ωB97M-V_kJ_per_mol": 125.8, "log10_of_the_rate_per_second_with_1_mol_per_L_of_etchant_with_its_parts_together": {"ωB97M-V": -9.2, "PBE0-D3(BJ)": -8.7, "r²SCAN-D4": -2.6, "LC-ωPBE-D3(BJ)": -16.4, "ωB97M-V in C-PCM": -7.2}}, {"celsius": 80, "barrier_by_ωB97M-V_kJ_per_mol": 135.8, "log10_of_the_rate_per_second_with_1_mol_per_L_of_etchant_with_its_parts_together": {"ωB97M-V": -7.2, "PBE0-D3(BJ)": -6.8, "r²SCAN-D4": -1.6, "LC-ωPBE-D3(BJ)": -13.3, "ωB97M-V in C-PCM": -5.5}}], "another_path": {"mechanism": "oxidation in several steps", "points": ["the reactants' complex", {"point": "held point 1", "what": "No lower saddle was found for this part, in which Ge2–O6 forms and H18 moves from O6 to F8. In its place this is the structure relaxed with Ge2–O6 held apart, from which DFT falls to the bonded side when it's let go.", "force_left_on_that_bond_eV_per_ang": 0.05, "free_energy_at_25_C_kJ_per_mol": {"ωB97M-V": 78.3, "PBE0-D3(BJ)": 75.3, "r²SCAN-D4": 75.6, "LC-ωPBE-D3(BJ)": 75.8, "ωB97M-V in C-PCM": 95.9}, "energy_without_thermal_terms_by_ωB97M-V_kJ_per_mol": 21.7, "centre": "Ge2", "centre's_charge": 1.34, "centre's_neighbours": [{"atoms": "Ge2–Ge5", "group": "GeH₃, which leaves", "length_ang": 2.447, "bond_order": 0.9, "charge": 0.33}, {"atoms": "Ge2–O1", "group": "OH₂", "length_ang": 1.942, "bond_order": 0.5, "charge": -0.68, "hydrogen_bonds_accepted": 0, "angle_from_the_leaving_atom": 105}, {"atoms": "Ge2–O3", "group": "OH", "length_ang": 1.774, "bond_order": 0.82, "charge": -0.84, "hydrogen_bonds_accepted": 1, "angle_from_the_leaving_atom": 124}, {"atoms": "Ge2–O4", "group": "OH", "length_ang": 1.784, "bond_order": 0.81, "charge": -0.86, "hydrogen_bonds_accepted": 0, "angle_from_the_leaving_atom": 122}, {"atoms": "Ge2–O6", "group": "OH(O)", "length_ang": 3.458, "bond_order": 0, "charge": -0.49, "hydrogen_bonds_accepted": 0, "angle_from_the_leaving_atom": 84}]}, {"point": "intermediate 2", "what": "an adduct", "molecules": "Ge₂H₈O₅ + HF + 3 H₂O", "free_energy_at_25_C_kJ_per_mol": {"ωB97M-V": 41.6, "PBE0-D3(BJ)": 46.1, "r²SCAN-D4": 38.8, "LC-ωPBE-D3(BJ)": 47.0, "ωB97M-V in C-PCM": 34.1}, "energy_without_thermal_terms_by_ωB97M-V_kJ_per_mol": -19.7, "centre": "Ge2", "centre's_charge": 1.3, "centre's_neighbours": [{"atoms": "Ge2–Ge5", "group": "GeH₃, which leaves", "length_ang": 2.444, "bond_order": 0.9, "charge": 0.28}, {"atoms": "Ge2–O1", "group": "OH₂", "length_ang": 2.18, "bond_order": 0.3, "charge": -0.72, "hydrogen_bonds_accepted": 0, "angle_from_the_leaving_atom": 89}, {"atoms": "Ge2–O3", "group": "OH", "length_ang": 1.823, "bond_order": 0.71, "charge": -0.84, "hydrogen_bonds_accepted": 1, "angle_from_the_leaving_atom": 123}, {"atoms": "Ge2–O4", "group": "OH", "length_ang": 1.799, "bond_order": 0.77, "charge": -0.89, "hydrogen_bonds_accepted": 0, "angle_from_the_leaving_atom": 124}, {"atoms": "Ge2–O6", "group": "O(O)", "length_ang": 1.973, "bond_order": 0.5, "charge": -0.48, "hydrogen_bonds_accepted": 1, "angle_from_the_leaving_atom": 94}]}, {"point": "saddle 3", "what": "Between the two ends of its descents, Ge5–O7 forms, Ge2–Ge5 breaks, O6–O7 breaks, H18 moves from F8 to O6, H23 moves from O1 to O10 and H24 moves from O10 to F8.", "unstable_mode_per_cm": "584i", "that_mode_mostly_changes": ["O6–H18", "F8–H18", "O6–O7"], "free_energy_at_25_C_kJ_per_mol": {"ωB97M-V": 130.9, "PBE0-D3(BJ)": 109.6, "r²SCAN-D4": 71.0, "LC-ωPBE-D3(BJ)": 152.8, "ωB97M-V in C-PCM": 124.0}, "energy_without_thermal_terms_by_ωB97M-V_kJ_per_mol": 75.9, "centre": "Ge2", "centre's_charge": 1.44, "centre's_neighbours": [{"atoms": "Ge2–Ge5", "group": "GeH₃(O), which leaves", "length_ang": 2.569, "bond_order": 0.63, "charge": 0.3}, {"atoms": "Ge2–O1", "group": "OH₂", "length_ang": 1.946, "bond_order": 0.49, "charge": -0.69, "hydrogen_bonds_accepted": 0, "angle_from_the_leaving_atom": 160}, {"atoms": "Ge2–O3", "group": "OH", "length_ang": 1.807, "bond_order": 0.74, "charge": -0.88, "hydrogen_bonds_accepted": 0, "angle_from_the_leaving_atom": 101}, {"atoms": "Ge2–O4", "group": "OH", "length_ang": 1.832, "bond_order": 0.68, "charge": -0.84, "hydrogen_bonds_accepted": 1, "angle_from_the_leaving_atom": 102}, {"atoms": "Ge2–O7", "group": "O(Ge)(O)", "length_ang": 1.867, "bond_order": 0.67, "charge": -0.53, "hydrogen_bonds_accepted": 0, "angle_from_the_leaving_atom": 66}], "other_changing_bonds": [{"atoms": "O1–H23", "length_ang": 1.044, "bond_order": 0.62}, {"atoms": "Ge5–O7", "length_ang": 2.499, "bond_order": 0.23}, {"atoms": "O6–O7", "length_ang": 1.688, "bond_order": 0.7}, {"atoms": "O6–H18", "length_ang": 1.241, "bond_order": 0.39}, {"atoms": "F8–H18", "length_ang": 1.112, "bond_order": 0.44}, {"atoms": "O10–H23", "length_ang": 1.487, "bond_order": 0.22}]}, "the products' complex"], "barrier_at_25_C_kJ_per_mol": {"ωB97M-V": 130.9, "PBE0-D3(BJ)": 109.6, "r²SCAN-D4": 75.6, "LC-ωPBE-D3(BJ)": 152.8, "ωB97M-V in C-PCM": 124.0}}, "other_minima": [{"point": "intermediate 3", "what": "an adduct", "molecules": "Ge₂H₇O₃F + H₂O₂ + 3 H₂O", "free_energy_at_25_C_kJ_per_mol": {"ωB97M-V": 7.6, "PBE0-D3(BJ)": 10.6, "r²SCAN-D4": 4.3, "LC-ωPBE-D3(BJ)": 12.0, "ωB97M-V in C-PCM": 2.7}, "energy_without_thermal_terms_by_ωB97M-V_kJ_per_mol": -64.4, "centre": "Ge2", "centre's_charge": 1.36, "centre's_neighbours": [{"atoms": "Ge2–Ge5", "group": "GeH₃, which leaves", "length_ang": 2.438, "bond_order": 0.91, "charge": 0.28}, {"atoms": "Ge2–O1", "group": "OH₂", "length_ang": 2.105, "bond_order": 0.36, "charge": -0.72, "hydrogen_bonds_accepted": 0, "angle_from_the_leaving_atom": 93}, {"atoms": "Ge2–O3", "group": "OH", "length_ang": 1.818, "bond_order": 0.72, "charge": -0.83, "hydrogen_bonds_accepted": 1, "angle_from_the_leaving_atom": 125}, {"atoms": "Ge2–O4", "group": "OH", "length_ang": 1.836, "bond_order": 0.67, "charge": -0.8, "hydrogen_bonds_accepted": 2, "angle_from_the_leaving_atom": 123}, {"atoms": "Ge2–F8", "group": "F", "length_ang": 1.883, "bond_order": 0.48, "charge": -0.66, "hydrogen_bonds_accepted": 0, "angle_from_the_leaving_atom": 96}]}], "net_reaction": {"about": "That bond's reaction with the neutral reagent, between separate molecules in the continuum with no explicit water, each at 1 mol/L but for water, which is pure. The path's own products may differ from these, as by taking up water. Against eight measured equilibria, ωB97M-V's net reactions are 28 kJ/mol (109%) too favourable for the four in which HF replaces a borate's OH, and 6 (47%) off on average for the rest.", "smiles": "OO + [OH][Ge]([OH])([OH])[GeH3] >> O + [OH][Ge]([OH])([OH])[O][GeH3]", "free_energy_at_25_C_kJ_per_mol": {"ωB97M-V": -364.1, "PBE0-D3(BJ)": -348.6, "r²SCAN-D4": -358.7, "LC-ωPBE-D3(BJ)": -365.0, "CCSD(T)": -372.7, "ωB97M-V in C-PCM": -367.6}, "energy_without_thermal_terms_by_ωB97M-V_kJ_per_mol": -378.6}, "other_saddles_or_held_points": {"about": "These are the structures' own B3LYP-D4 energies, with no thermal terms, above the reactants' complex. None is on the paths above.", "list": [{"between": ["the reactants' complex", "intermediate 3"], "is_a_saddle": true, "energy_kJ_per_mol": 36.9, "changing_bonds_ang": ["Ge–F 2.61", "O–H 1.37", "O–H 1.09"]}, {"between": ["the reactants' complex", "an adduct"], "is_a_saddle": true, "energy_kJ_per_mol": 45.3, "changing_bonds_ang": ["Ge–O 2.21", "O–H 1.32", "F–H 1.05"]}, {"between": ["the products' complex", "an adduct"], "is_a_saddle": true, "energy_kJ_per_mol": 104.5, "changing_bonds_ang": ["Ge–Ge 2.58", "Ge–O 1.91", "Ge–O 2.48", "O–O 1.71", "O–H 1.35", "F–H 1.05"]}]}, "starts_in_the_search": 13346, "doubts": ["Some of these results are doubtful; see the notes after them."], "series": ["Ge–GeH₃, with OH or GeH₃ on the centre, in which what changes is the number of GeH₃ groups on the centre", "Ge–GeH₃, with H or OH on the centre, in which what changes is the number of OH groups on the centre", "Ge–GeH₃, with OH or F on the centre, in which what changes is the number of F groups on the centre", "M(OH)₃–M′H₃, in which what changes is the elements M and M′", "Ge(OH)₃–GeH₃ with each etchant"], "structures_ang": {"the separate cluster": ["O -0.567 -2.142 0.263", "Ge 0.351 -0.594 0.139", "O 1.337 -0.820 1.627", "O 1.568 -0.811 -1.187", "Ge -0.968 1.454 -0.036", "H -1.269 -2.207 -0.403", "H 1.903 -0.053 1.808", "H 1.298 -0.361 -2.004", "H -2.002 1.441 1.099", "H -1.651 1.455 -1.410", "H -0.002 2.638 0.104"], "the reactants' complex": ["O -2.856 0.513 -1.900", "Ge -1.408 -0.373 -1.280", "O -0.173 0.914 -1.104", "O -1.790 -0.741 0.468", "Ge -0.626 -2.285 -2.576", "O 0.347 -1.305 1.951", "O 1.168 -2.068 1.044", "F 3.287 1.595 1.417", "O -0.670 2.630 0.997", "O 1.176 1.241 2.491", "O 2.275 -0.186 -0.495", "H -3.469 -0.071 -2.376", "H -0.390 1.562 -0.389", "H -2.483 -1.416 0.561", "H 0.907 -2.271 -2.532", "H -1.149 -2.127 -4.010", "H -1.197 -3.541 -1.907", "H -0.484 -1.135 1.419", "H 1.617 -1.362 0.489", "H 2.375 1.458 1.900", "H -1.581 2.595 1.332", "H -0.490 3.572 0.850", "H 0.925 0.298 2.309", "H 0.501 1.779 2.010", "H 1.441 0.278 -0.752", "H 2.746 0.447 0.082"], "saddle 1": ["O -2.462 2.238 2.360", "Ge -1.340 2.382 0.906", "O -2.166 3.931 0.356", "O -2.513 1.180 -0.332", "Ge 1.212 0.983 0.507", "O 2.795 -0.161 0.080", "O 3.507 -0.471 1.298", "F 2.127 -2.236 -0.831", "O 0.284 -1.446 -2.764", "O -1.695 -1.211 -0.839", "O -0.065 -2.719 0.835", "H -2.185 1.510 2.939", "H -1.703 4.321 -0.402", "H -2.175 0.225 -0.491", "H 0.576 0.047 1.529", "H 1.967 2.203 1.025", "H 0.737 0.960 -0.943", "H 2.460 -1.292 -0.411", "H 4.348 0.002 1.162", "H -3.447 1.118 -0.066", "H 0.589 -0.595 -3.116", "H 0.994 -1.730 -2.151", "H -1.215 -1.716 -0.140", "H -1.062 -1.218 -1.596", "H -0.306 -3.657 0.809", "H 0.737 -2.649 0.277"], "intermediate 1": ["O -0.027 1.736 -0.881", "Ge 0.574 2.704 0.854", "O 1.908 1.328 1.050", "O -0.612 1.722 1.931", "Ge 0.935 -1.531 -2.740", "O -0.493 -1.737 -0.472", "O 0.503 -0.863 -1.055", "F 1.912 -0.448 2.614", "O 0.889 -2.695 1.555", "O -2.351 -0.048 0.777", "O -2.658 1.716 -1.259", "H -1.006 1.838 -1.082", "H 1.633 -3.241 1.257", "H -1.726 0.561 1.245", "H 1.539 -2.917 -2.493", "H -0.377 -1.570 -3.531", "H 1.935 -0.474 -3.220", "H 0.025 -2.145 0.290", "H 0.152 0.751 -0.897", "H 1.906 0.362 1.917", "H -1.171 2.330 2.439", "H 1.301 -1.898 1.964", "H -2.718 1.062 -0.512", "H -1.754 -0.687 0.329", "H -3.127 2.506 -0.948", "H 2.809 1.639 0.868"], "saddle 2": ["O 0.607 1.216 -1.758", "Ge 1.354 -0.366 -1.146", "O 1.920 -0.791 -2.872", "O -0.405 -1.455 -1.384", "Ge 1.998 -1.019 2.026", "O 0.168 1.106 2.212", "O 0.946 0.220 1.064", "F -1.806 -0.175 2.576", "O -0.267 2.987 0.326", "O -1.577 -2.237 0.842", "O -1.755 0.393 -2.805", "H -1.709 -1.503 1.484", "H 0.249 3.805 0.416", "H -0.867 -1.715 -0.528", "H 1.617 -2.425 1.553", "H 1.576 -0.758 3.476", "H 3.468 -0.670 1.766", "H -0.943 0.407 2.412", "H 0.345 1.802 -1.017", "H -1.054 -0.932 -1.931", "H -1.184 3.280 0.200", "H -1.719 0.281 -3.768", "H -0.043 1.864 1.602", "H -2.463 -2.595 0.677", "H -0.921 0.872 -2.564", "H 2.465 -1.593 -2.859"], "the products' complex": ["O 1.957 -2.400 -1.175", "Ge 0.769 -1.205 -0.614", "O 1.771 0.213 -0.234", "O -0.427 -0.923 -1.882", "Ge 0.567 -2.350 2.429", "O -0.104 -1.763 0.822", "O -1.545 1.818 0.615", "F 0.595 1.725 1.606", "O 1.691 2.180 -2.192", "O -2.573 -0.613 1.015", "O -0.967 1.753 -2.015", "H 1.538 -3.181 -1.573", "H 1.380 0.757 0.496", "H -0.689 0.030 -1.959", "H 1.894 -1.616 2.663", "H -0.527 -1.962 3.430", "H 0.744 -3.869 2.293", "H -1.717 -1.107 0.976", "H -1.397 1.856 -0.368", "H -0.403 1.776 1.160", "H 1.841 1.490 -1.504", "H 2.043 2.999 -1.812", "H -2.908 -0.756 1.913", "H -1.989 0.938 0.786", "H -0.034 2.061 -2.162", "H -1.509 2.149 -2.714"], "held point 1": ["O -0.734 -1.309 -2.146", "Ge 0.109 0.158 -1.192", "O -1.349 0.951 -0.564", "O 0.531 1.291 -2.504", "Ge 1.806 -0.891 0.225", "O 0.794 2.953 0.725", "O -0.601 3.311 0.593", "F 0.879 1.836 2.943", "O 0.858 -3.001 -3.140", "O -0.694 -0.067 3.488", "O -2.414 -0.393 1.451", "H -1.431 -1.058 -2.781", "H -1.768 0.447 0.199", "H 1.428 1.149 -2.848", "H 1.042 -1.496 1.404", "H 2.763 0.230 0.634", "H 2.477 -1.952 -0.654", "H 0.827 2.495 1.641", "H -0.974 2.507 0.148", "H -1.132 0.167 4.319", "H 1.188 -2.740 -4.017", "H -0.095 -1.999 -2.598", "H -0.068 0.704 3.286", "H 1.644 -3.008 -2.567", "H -3.271 -0.027 1.717", "H -1.814 -0.258 2.237"], "intermediate 2": ["O 1.325 1.415 -1.302", "Ge 0.490 0.090 0.216", "O -0.144 -0.873 -1.196", "O 2.221 -0.295 0.521", "Ge -0.686 2.004 1.178", "O -0.239 -1.196 1.522", "O -0.129 -2.570 1.073", "F -2.538 -1.042 2.323", "O -2.243 0.433 -2.371", "O 2.437 -2.746 1.943", "O -0.652 2.631 -2.567", "H 0.612 1.907 -1.816", "H -0.369 -1.762 -0.864", "H 2.321 -1.094 1.081", "H 0.115 3.275 0.867", "H -2.078 2.057 0.534", "H -0.793 1.775 2.692", "H -1.595 -1.087 1.984", "H 0.779 -2.805 1.394", "H 2.571 -2.774 2.904", "H -2.450 0.019 -3.222", "H 1.855 0.937 -1.961", "H 3.054 -3.400 1.579", "H -1.528 -0.126 -1.975", "H -1.321 1.898 -2.539", "H -1.015 3.329 -2.000"], "saddle 3": ["O 0.080 1.369 -0.024", "Ge -1.136 -0.045 0.527", "O -1.922 0.997 1.777", "O -1.919 0.134 -1.119", "Ge -1.965 -2.365 1.256", "O 1.887 -0.917 1.297", "O 0.229 -1.175 1.115", "F 2.794 -1.115 -0.865", "O 1.764 1.758 2.006", "O 1.530 0.906 -2.047", "O -0.558 -0.062 -3.501", "H 0.698 1.640 0.710", "H -1.896 1.938 1.537", "H -2.663 -0.483 -1.209", "H -1.782 -2.635 2.758", "H -1.416 -3.520 0.406", "H -3.479 -2.208 0.956", "H 2.355 -1.005 0.151", "H -1.106 0.016 -2.682", "H 0.876 0.545 -2.697", "H 1.905 0.023 1.601", "H 2.555 2.312 1.904", "H 0.671 1.187 -0.866", "H 2.054 0.131 -1.733", "H -0.937 0.577 -4.123", "H 1.381 1.998 2.865"], "intermediate 3": ["O -0.752 0.955 -0.448", "Ge 0.324 0.207 1.200", "O -1.288 0.271 2.037", "O 0.509 -1.316 0.191", "Ge 1.935 2.036 1.123", "O -2.382 -1.029 -1.323", "O -1.563 -2.217 -1.302", "F 1.103 -0.667 2.674", "O -3.498 -1.009 1.069", "O 0.907 1.521 -2.436", "O 2.108 -0.887 -2.032", "H -0.149 1.220 -1.207", "H -1.172 -0.015 2.958", "H 0.897 -2.019 0.740", "H 2.235 2.438 2.575", "H 3.198 1.490 0.440", "H 1.348 3.211 0.331", "H -2.905 -1.101 -0.468", "H 1.453 0.697 -2.360", "H 1.501 2.246 -2.187", "H -3.554 -1.879 1.494", "H -2.710 -0.570 1.477", "H -0.778 -1.931 -0.759", "H -1.385 0.289 -0.828", "H 3.030 -0.845 -1.737", "H 1.588 -1.094 -1.220"]}, "notes_on_the_results": {"doubts": ["The structures' own method gives a barrier 37 kJ/mol lower, so ωB97M-V's own saddle may lie elsewhere."]}, "run_times": ["search by a learned potential (OrbMol-v2) plus a model of solvation, 3 runs (26 atoms): 337 to 982 s each on 32 vCPUs (AMD EPYC, Intel Xeon).", "convergence of saddles, with the descents to their ends, by B3LYP-D4 in C-PCM water, in PySCF, 9 runs (26 atoms): 499 to 1,635 s each on 8 vCPUs (AMD EPYC, Intel Xeon).", "relaxation of the lowest candidates by B3LYP-D4 in C-PCM water, in PySCF, 5 runs (26 atoms): 483 to 656 s each on 8 vCPUs (AMD EPYC, Intel Xeon).", "vibrations by B3LYP-D4 in C-PCM water, in PySCF, 10 runs (12 to 26 atoms): 163 to 1,728 s each on 16 vCPUs (AMD EPYC, Intel Xeon).", "def2-TZVPD single points in PySCF, in four functionals in SMD water, and in ωB97M-V also in C-PCM and a vacuum, 12 runs (26 atoms): 597 to 979 s each on 8 vCPUs (AMD EPYC, Intel Xeon).", "search by a learned potential (OrbMol-v2) plus a model of solvation, 4 runs (11 to 15 atoms): 94 to 381 s each on 16 vCPUs (AMD EPYC).", "relaxation of the lowest candidates by B3LYP-D4 in C-PCM water, in PySCF, 6 runs (3 to 15 atoms): 17 to 258 s each on 4 vCPUs (AMD EPYC).", "vibrations by B3LYP-D4 in C-PCM water, in PySCF, 5 runs (3 to 15 atoms): 7 to 336 s each on 4 vCPUs (AMD EPYC).", "def2-TZVPD single points in PySCF, in four functionals in SMD water, and in ωB97M-V also in C-PCM and a vacuum, 6 runs (3 to 15 atoms): 18 to 203 s each on 4 vCPUs (AMD EPYC).", "search by a learned potential (OrbMol-v2) plus a model of solvation, 2 runs (3 to 4 atoms): 10 to 60 s each on 4 vCPUs (AMD EPYC)."]}